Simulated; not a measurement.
{"formula": "C16H12Cl2HgN4O2", "space_group": "P-1", "property": "electric field gradients and quadrupole couplings", "method": {"name": "r²SCAN+rVV10", "program": "dft", "known_error": "These runs use's own PAW data, which differ from the ground state's."}, "notes": ["The gradients are for atoms at rest. Vzz is the tensor's principal value of largest size. A coupling is the size of eQVzz/h, for the isotope's tabulated quadrupole moment Q (Stone, IAEA, INDC(NDS)-0833, 2021). A site's number counts its element's sites in the structure's order.", "Spin–orbit coupling is left out, which can move the gradients at and beside Hg. In our tests it moved some heavy elements' by next to nothing, and Bi's in Bi₂Se₃ by over half.", "We haven't compared a gradient at Hg with measurement, so the known error doesn't cover it.", "Our tests had no ²H, and no ¹⁴N in a molecule. Where water or a CH₃, NH₃ or NH₄ group turns, a measured coupling is an average, and can be far smaller.", "The remaining notes are on the crystal's structure and ground state.", "In a crystal of molecules, the gap in r²SCAN+rVV10 was typically 35 to 45% narrower than by G₀W₀ in our tests."], "caution": "The crystal's structure or ground state is in some doubt; see the notes after the results.", "values": {"sites": {"Hg": {"Vzz_1e21_V_per_m2": -45.6, "asymmetry": 0.26, "Vzz_axis": "towards a neighbouring Cl", "isotope": "201Hg", "quadrupole_coupling_size_MHz": 427, "highest_NQR_line_MHz": 216}, "C1": {"Vzz_1e21_V_per_m2": 3.17, "asymmetry": 0.09}, "C2": {"Vzz_1e21_V_per_m2": 3.48, "asymmetry": 0.27}, "C3": {"Vzz_1e21_V_per_m2": -2.17, "asymmetry": 0.45}, "C4": {"Vzz_1e21_V_per_m2": 3.74, "asymmetry": 0.02}, "C5": {"Vzz_1e21_V_per_m2": 3.12, "asymmetry": 0.51}, "C6": {"Vzz_1e21_V_per_m2": -3.02, "asymmetry": 0.47}, "C7": {"Vzz_1e21_V_per_m2": 2.27, "asymmetry": 0.45}, "C8": {"Vzz_1e21_V_per_m2": 3.19, "asymmetry": 0.67}, "O": {"Vzz_1e21_V_per_m2": -13.0, "asymmetry": 0.57, "isotope": "17O", "quadrupole_coupling_size_MHz": 8.02, "highest_NQR_line_MHz": 2.28}, "N1": {"Vzz_1e21_V_per_m2": -9.45, "asymmetry": 0.51, "isotope": "14N", "quadrupole_coupling_size_MHz": 4.67, "highest_NQR_line_MHz": 4.1}, "N2": {"Vzz_1e21_V_per_m2": -3.97, "asymmetry": 0.72, "isotope": "14N", "quadrupole_coupling_size_MHz": 1.96, "highest_NQR_line_MHz": 1.82}, "H1": {"Vzz_1e21_V_per_m2": 2.73, "asymmetry": 0.07, "isotope": "2H", "quadrupole_coupling_size_MHz": 0.189, "highest_NQR_line_MHz": 0.145}, "H2": {"Vzz_1e21_V_per_m2": 2.71, "asymmetry": 0.07, "isotope": "2H", "quadrupole_coupling_size_MHz": 0.188, "highest_NQR_line_MHz": 0.144}, "H3": {"Vzz_1e21_V_per_m2": 2.72, "asymmetry": 0.07, "isotope": "2H", "quadrupole_coupling_size_MHz": 0.188, "highest_NQR_line_MHz": 0.144}, "H4": {"Vzz_1e21_V_per_m2": 2.62, "asymmetry": 0.07, "isotope": "2H", "quadrupole_coupling_size_MHz": 0.181, "highest_NQR_line_MHz": 0.139}, "H5": {"Vzz_1e21_V_per_m2": 2.77, "asymmetry": 0.09, "isotope": "2H", "quadrupole_coupling_size_MHz": 0.192, "highest_NQR_line_MHz": 0.148}, "H6": {"Vzz_1e21_V_per_m2": 2.21, "asymmetry": 0.23, "isotope": "2H", "quadrupole_coupling_size_MHz": 0.153, "highest_NQR_line_MHz": 0.123}, "Cl": {"Vzz_1e21_V_per_m2": 19.1, "asymmetry": 0.27, "isotope": "35Cl", "quadrupole_coupling_size_MHz": 37.8, "highest_NQR_line_MHz": 19.1}}}, "structure": {"cell": {"a": 3.819, "b": 7.923, "c": 13.275, "alpha": 94.04, "beta": 92.89, "gamma": 98.09}, "sites": [["Hg", "1a", 0, 0, 0], ["C", "2i", 0.1228, 0.5167, 0.2327], ["C", "2i", 0.0763, 0.6661, 0.1898], ["C", "2i", 0.0576, 0.2036, 0.7537], ["C", "2i", -0.0389, 0.5054, 0.6671], ["C", "2i", 0.2406, 0.9383, 0.7429], ["C", "2i", 0.146, 0.2288, 0.6532], ["C", "2i", 0.0956, 0.3799, 0.6099], ["C", "2i", 0.3497, 0.9557, 0.6401], ["O", "2i", 0.494, 0.8458, 0.5924], ["N", "2i", 0.1052, 0.0541, 0.7958], ["N", "2i", 0.2856, 0.1021, 0.5999], ["H", "2i", -0.0816, 0.6228, 0.6344], ["H", "2i", 0.2291, 0.4173, 0.1889], ["H", "2i", 0.1431, 0.6855, 0.1128], ["H", "2i", 0.2836, 0.8219, 0.7771], ["H", "2i", 0.1687, 0.3968, 0.5331], ["H", "2i", 0.3651, 0.1218, 0.5272], ["Cl", "2i", 0.4575, 0.2335, 0.0389]], "relaxed_in": "r²SCAN+rVV10", "starting_structure": "a measured one from the Crystallography Open Database"}, "ground_state": {"method": "r²SCAN+rVV10", "program": "dft", "energy_above_hull_meV_per_atom": 230, "magnetic_order": "none"}, "notes_on_the_results": {"notes": ["The remaining notes are on the crystal's structure and ground state.", "The crystal's relaxation moved far from the starting structure.", "Its volume ends 5% smaller and its cell's b ends 8% shorter than in the measured structure from which it began. The calculation leaves out thermal and zero-point expansion."]}, "run_times": {"this_property": ["r²SCAN+rVV10 single point with electric field gradients (37 atoms, 108 k-points): 1.7 min on 4 vCPUs (Intel Xeon)."]}}